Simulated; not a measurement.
{"formula": "ZrTiS4", "space_group": "P2/m", "property": "effective masses", "method": {"name": "r²SCAN+rVV10 without spin–orbit coupling or phonons, as the bare bands' conductivity masses, averaged over each edge's carriers at 300 K", "program": "The DFT code and BoltzTraP2 26.3.1"}, "notes": ["The layers lie in the ab plane.", "A carrier's mass is the harmonic mean over directions.", "The distance to the next band is the least at one k-point, among the states within 0.1 eV of the edge.", "Coordinates of k are in the reciprocal axes of the conventional cell."], "caution": "Some of these results are doubtful; see the notes after them.", "values": {"electron_mass_mₑ": 0.78, "electron_masses_by_direction_mₑ": {"at 6° from the normal to the bc plane": 0.55, "along b": 0.61, "at 6° from c": 2.4}, "electron_mass_within_layers_mₑ": 0.58, "electron_density_of_states_mass_mₑ": 0.97, "effective_density_of_conduction_states_at_300_K_per_cm3": 2.4e+19, "conduction_bottom_at": "zone-boundary point k = (0.5, 0.5, −0.5)", "distance_to_the_next_conduction_band_eV": 0.15, "hole_mass_mₑ": 0.67, "hole_masses_by_direction_mₑ": {"along c": 0.27, "along b": 2.5, "along a": 2.5}, "hole_mass_within_layers_mₑ": 2.5, "hole_density_of_states_mass_mₑ": 2.6, "effective_density_of_valence_states_at_300_K_per_cm3": 1.1e+20, "valence_top_at": "near k = (0.13, 0.03, 0)", "distance_to_the_next_valence_band_eV": 0.01}, "structure": {"cell": {"a": 6.149, "b": 3.549, "c": 5.79, "beta": 90.11}, "sites": [["Zr", "1a", 0, 0, 0], ["Ti", "1e", 0.5, 0.5, 0], ["S", "2m", 0.3467, 0, 0.2418], ["S", "2n", 0.1799, 0.5, 0.7504]], "relaxed_in": "r²SCAN+rVV10", "starting_structure": "a calculated one from the Alexandria database"}, "ground_state": {"method": "r²SCAN+rVV10", "program": "dft", "energy_above_hull_meV_per_atom": 23, "magnetic_order": "none"}, "notes_on_the_results": {"notes": ["The gap of these bands, 0.51 eV, is well under HSE06's with spin–orbit coupling, 1.04, so a light band's mass is probably too light.", "The remaining notes are on the crystal's structure and ground state.", "At its size, the gap in r²SCAN+rVV10 is typically 20 to 40% too narrow, by our tests, and can be under half the real one."], "on_the_method": {"known_error": "These bands' gap is far from HSE06's, which our tests don't cover, and a light band's mass can then be off by a factor of two or more."}}, "run_times": {"this_property": ["r²SCAN+rVV10 single point with band energies, 2 runs (6 atoms, 168 k-points): 7 s (bands at 1 k-point) and 12 s (bands at 117 k-points) on 4 vCPUs (AMD EPYC).", "r²SCAN+rVV10 single point with band energies, 4 runs (6 atoms, 168 k-points): from 8 s (bands at 278 k-points) to 8 s (bands at 320 k-points) on 16 vCPUs (AMD EPYC), summing to 32 s.", "BoltzTraP2, band interpolation and Boltzmann transport (6 atoms, 5 bands, 614 irreducible k-points): 7 s on 4 vCPUs (AMD EPYC).", "Together these used 10 vCPU-minutes."]}}